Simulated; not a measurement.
{"formula": "Ti5Si3", "space_group": "P6_3/mcm", "property": "a calculation that gave no result", "of": {"calculation": "a search for hops in a learned potential", "settings": {"ion": "Ti", "by": "interstitial"}}, "method": {"name": "a search for hops in a learned potential, for the crystal as relaxed in r²SCAN", "program": "UPET 0.3.1, and the DFT code"}, "structure": {"cell": {"a": 7.446, "c": 5.109}, "sites": [["Ti", "4d", "1/3", "2/3", 0], ["Ti", "6g", 0.2505, 0, 0.25], ["Si", "6g", 0.608, 0, 0.25]], "relaxed_in": "r²SCAN", "starting_structure": "a measured one from the Crystallography Open Database"}, "ground_state": {"method": "r²SCAN", "program": "dft", "energy_above_hull_meV_per_atom": 0, "magnetic_order": "none"}, "notes_on_the_results": {"notes": ["No barrier is given for interstitial Ti, since the search in the learned potential failed to reach the saddle of a hop that may decide the barrier, and a second search, in PET-OMat, gave no sound path either. So DFT had no sound path to calculate. The search ran in the learned potential PET-MAD, in a supercell of 48 atoms that repeats every 9.0 Å, with the crystal's lattice held. The interstitial and its saddles were then relaxed again in a cell of 288 atoms (15.7 Å), whose energies are given. The interstitial can rest in several forms. Form A is at (0.00, 0.12, 0.02), with 1 Ti at 2.08 Å, 2 more Ti at 2.44 Å and 3 Si at 2.60 to 2.79 Å. Form B, which is 0.12 eV lower, is at (0.00, 0.00, 0.25), with 3 Ti at 2.23 Å and 3 Si at 2.88 Å. Form C, which is 0.09 eV higher, is at (0.00, 0.00, 0.00), with 6 Ti at 2.49 Å and 6 Si at 3.12 to 3.18 Å. Energies are counted from the interstitial's lowest form. The interstitial's lowest hops are one from form A to form C, of 0.92 Å, with its saddle at 0.25 eV; one from form B to form C, of 1.25 Å along c, at 0.30 eV; one from form A to form A, in which 2 atoms move together, by 1.51 and 1.51 Å, at 0.51 eV; one from form A to form A, of 5.65 Å along a, at 2.12 eV. Of 40 candidate hops, 15 were followed to a saddle, and 11 of those proved to be several hops in a row. As the potential relaxes them, without DFT, the hops that it followed to a saddle cross the crystal along c at 0.30 eV, which is at best an upper limit. That figure doesn't count as a value. Halfway along, and roughly relaxed by the potential in the smaller cell, one hop whose saddle wasn't reached lies at 0.34 eV. The search broke down there, so that is no result. Every barrier, place, length and energy here, but the perfect crystal's, comes from structures that the learned potential relaxed and DFT didn't. Fixed settings of the search for hops, unless a run says otherwise: BFGS relaxes the defect's forms to 0.015 eV/Å or for 150 steps, whichever comes first. A band starts with 5 to 9 images between its ends, and has springs of 1 eV/Å² and the improved tangent. FIRE moves it to 0.3 eV/Å or for 25 steps, and then, with its top image climbing and looser limits for the others, to 0.04 eV/Å or for 80 steps. A band that passes a resting place is split there. A top image that hasn't settled is then moved on its own, by BFGS. A hop is given up if its ends relax to other places, if over 0.12 eV/Å is left on its top image, or if an atom jumps over 2.2 Å between images. In a larger cell BFGS relaxes each form and saddle to 0.01 eV/Å or for 110 steps, with a saddle kept from moving along its band. Any band still running 120 minutes into the search is stopped, and so is any relaxation at 180 minutes. Within one search, any second potential only recalculates the energies, with no atom moved, and its figures aren't given here."]}, "run_times": {"this_calculation": ["The learned potential PET-MAD, relaxations and nudged elastic bands for an interstitial's hops (49 atoms, at least 15 paths, minima and saddles relaxed again with 289 atoms): 72 min on 16 vCPUs (AMD EPYC).", "The learned potential PET-OMat, relaxations and nudged elastic bands for an interstitial's hops (49 atoms, at least 23 paths, minima and saddles relaxed again with 289 atoms): 61 min on 16 vCPUs (Intel Xeon).", "Together these used 35 vCPU-hours."]}}